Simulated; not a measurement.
{"material": "amorphous Si₉₃B₇ oxynitride with 33% N", "family": "silicate glasses and oxynitrides", "design": {"base": "Si", "second": "B", "second_percent": 7, "third": null, "third_percent": 0, "fourth": null, "fourth_percent": 0, "nitrogen": 33}, "nominal_atomic_percent": {"B": 2.61, "N": 20.72, "O": 42.06, "Si": 34.62}, "method": "One cell of this glass, which learned potentials quenched from the melt and DFT then relaxed. One cell's values scatter about the glass's. Springs kept the hot anions from pairing. So fast a quench leaves more disorder than a real glass has, and the composition may really crystallise or unmix. VASP then calculated the cells in r²SCAN+rVV10 at one k-point, without spin. A cell counts as relaxed if no force is over 0.15 eV/Å. A learned potential proposes how the ions follow a strain or a field, and directions in which it slides are pinned. That can leave one cell's modulus a fifth too high. The moduli are Voigt's averages, an upper bound. Neighbours are counted within 1.32 times the cation's usual distance to its three nearest anions, and their means are over the cations. The mean bond length averages each kind of bond's median. The formation energy is from the elements' crystals and molecules, whose runs had their own cutoff and k-meshes, with no correction. The electrons' responses are plain r²SCAN's. The spectrum is of independent electrons on a finer mesh, with the empty bands raised by HSE06's shift. Tauc's line is fitted where α is 30,000 to 200,000 per cm, and no gap is given where it ends well below the cells' lowest transitions. The index is at 633 nm, from ε∞ in a finite field, with that spectrum's dispersion.", "check_against_measurements": {"summary": "Against measurements on dense films and bulk glasses of oxides and oxynitrides, this method's mean error, and its root-mean-square error in a change, were: density 1% low and 5% (45 cases); Young's modulus 18% low and 21% (29 cases); index 1% high and 3% (34 cases); dielectric constant κ 3% low and 37% (76 cases); Tauc gap 13% low and 23% (31 cases, and 1 with no value). Over amorphous materials of all sorts, they were 1% high and 2% for 50 bond lengths, and 1% high and 13% for 53 coordination numbers. No formation energy or thermal conductivity was compared.", "properties": {"density": {"bar": "met", "least_change_taken_as_resolved": "12%"}, "Young's modulus": {"bar": "missed, with an error in a change of 21% (23% among films), against a bar of 11% and 64% for predicting no change", "least_change_taken_as_resolved": "26%"}, "refractive index": {"bar": "missed, with an error in a change of 4.1% among films, against a bar of 3.5% and 19% for predicting no change", "least_change_taken_as_resolved": "7%"}, "dielectric constant κ": {"bar": "missed, with an error in a change of 37% (45% among films), against a bar of 15% and 90% for predicting no change", "least_change_taken_as_resolved": "45%"}, "Tauc gap": {"bar": "missed, with an error in a change of 23%, against a bar of 9% and 39% for predicting no change", "least_change_taken_as_resolved": "26%"}, "mean bond length": {"bar": "missed, with an error in a change of 2.7% among films, against a bar of 2% and 22% for predicting no change", "least_change_taken_as_resolved": "4%"}, "mean coordination number": {"bar": "missed, with an error in a change of 13% (15% among films), against a bar of 10% and 69% for predicting no change", "least_change_taken_as_resolved": "17%"}}}, "caution": "Some of these results are doubtful; see the notes after them.", "atoms_in_the_cell": {"B": 3, "N": 21, "O": 41, "Si": 34}, "density_g_per_cm3": 2.321, "youngs_modulus_gpa": 98.441, "mean_coordination": 3.892, "mean_bond_length_angstrom": 1.659, "formation_energy_ev_per_atom": -2.142, "static_dielectric_constant": 4.78, "refractive_index": 1.61, "tauc_gap_ev": 5.533, "bulk_modulus_gpa": 55.864, "shear_modulus_gpa": 40.803, "electronic_dielectric_constant": 2.547, "hse06_gap_between_levels_at_gamma_ev": 4.258, "failures": [], "structure_from_the_learned_potential": {"cubic_cell_side_angstrom": 11.172, "positions_angstrom": {"B": [[10.503, 2.338, 4.123], [10.149, 0.433, 10.279], [10.255, 7.696, 9.285]], "N": [[1.884, 1.222, 6.833], [6.884, 2.127, 2.613], [0.64, 4.007, 6.561], [6.82, 0.977, 7.89], [4.895, 0.701, 2.797], [0.38, 1.768, 5.012], [9.612, 5.624, 6.419], [4.629, 9.08, 10.501], [3.717, 10.261, 6.576], [10.245, 3.769, 4.075], [4.365, 6.217, 2.361], [0.287, 6.181, 4.914], [5.981, 3.448, 9.215], [7.617, 10.703, 3.307], [4.268, 5.705, 4.771], [11.134, 4.478, 0.376], [8.959, 7.11, 8.779], [0.065, 6.926, 9.994], [0.035, 0.413, 10.991], [2.0, 6.577, 2.914], [10.32, 8.495, 6.131]], "O": [[10.8, 10.991, 7.148], [9.862, 4.634, 9.07], [3.288, 8.269, 4.635], [1.795, 2.416, 11.016], [5.41, 0.721, 10.174], [9.068, 0.484, 9.536], [2.904, 10.8, 3.983], [2.642, 4.255, 1.404], [9.662, 1.539, 3.407], [4.8, 5.874, 10.392], [10.079, 10.569, 4.536], [6.694, 4.83, 3.125], [4.602, 3.435, 3.457], [7.066, 9.986, 9.639], [6.232, 3.938, 0.737], [3.006, 3.309, 5.569], [0.698, 6.637, 7.454], [0.426, 3.091, 2.214], [5.847, 1.813, 5.247], [1.176, 9.99, 5.382], [2.128, 0.772, 1.796], [3.528, 9.814, 1.602], [8.8, 3.946, 1.701], [8.473, 9.995, 7.518], [7.508, 3.194, 6.799], [1.278, 4.75, 9.166], [7.398, 5.447, 7.943], [5.966, 7.515, 8.843], [6.422, 10.648, 0.93], [4.233, 1.582, 8.024], [3.029, 7.388, 9.222], [7.273, 5.747, 10.408], [10.551, 8.961, 8.835], [2.941, 5.356, 7.181], [8.361, 0.967, 5.583], [0.024, 8.348, 3.446], [2.337, 6.462, 0.253], [5.213, 4.316, 6.75], [1.791, 8.885, 10.916], [2.761, 11.168, 10.603], [10.535, 5.895, 2.437]], "Si": [[5.609, 1.713, 8.923], [6.469, 4.064, 7.669], [7.251, 3.678, 2.048], [1.406, 5.16, 7.608], [5.482, 2.078, 3.624], [3.441, 6.864, 3.795], [8.781, 0.344, 4.081], [1.269, 3.535, 0.882], [7.12, 1.67, 6.281], [5.985, 4.709, 10.536], [3.374, 0.56, 7.144], [7.344, 6.75, 9.15], [3.386, 0.002, 2.504], [1.732, 7.406, 10.291], [10.786, 6.897, 6.263], [1.6, 0.857, 0.228], [5.088, 5.006, 3.37], [11.107, 5.147, 10.06], [4.578, 7.446, 9.777], [6.582, 0.333, 2.325], [10.027, 9.594, 7.423], [3.157, 9.705, 0.022], [7.844, 10.979, 8.622], [0.614, 0.384, 5.996], [2.959, 9.759, 5.189], [0.383, 6.732, 3.341], [10.695, 4.684, 5.376], [3.821, 4.664, 6.022], [2.852, 5.833, 1.623], [9.122, 5.55, 7.986], [10.344, 4.252, 2.181], [10.917, 9.255, 4.721], [5.852, 10.359, 10.643], [1.537, 2.69, 5.955]]}}, "structure_relaxed_by_dft": {"cubic_cell_side_angstrom": 11.15, "positions_angstrom": {"B": [[10.506, 2.34, 4.075], [10.138, 0.429, 10.259], [10.227, 7.686, 9.277]], "N": [[1.872, 1.218, 6.816], [6.871, 2.114, 2.603], [0.642, 4.004, 6.537], [6.804, 0.973, 7.876], [4.899, 0.681, 2.806], [0.392, 1.774, 4.979], [9.59, 5.606, 6.401], [4.612, 9.054, 10.487], [3.709, 10.241, 6.588], [10.23, 3.77, 4.043], [4.359, 6.203, 2.355], [0.279, 6.184, 4.889], [5.98, 3.45, 9.203], [7.637, 10.672, 3.293], [4.255, 5.693, 4.758], [11.114, 4.446, 0.378], [8.934, 7.105, 8.757], [0.051, 6.906, 9.983], [0.037, 0.402, 10.988], [1.998, 6.588, 2.887], [10.294, 8.485, 6.122]], "O": [[10.79, 10.976, 7.147], [9.821, 4.621, 9.062], [3.27, 8.256, 4.627], [1.809, 2.409, 10.979], [5.403, 0.72, 10.167], [9.049, 0.473, 9.519], [2.893, 10.794, 3.993], [2.644, 4.232, 1.424], [9.655, 1.535, 3.371], [4.769, 5.863, 10.367], [10.105, 10.588, 4.562], [6.689, 4.8, 3.148], [4.588, 3.421, 3.442], [7.051, 9.953, 9.625], [6.211, 3.95, 0.748], [3.014, 3.296, 5.569], [0.69, 6.633, 7.44], [0.421, 3.056, 2.206], [5.844, 1.813, 5.24], [1.181, 9.958, 5.385], [2.138, 0.774, 1.787], [3.514, 9.787, 1.614], [8.778, 3.945, 1.677], [8.449, 9.972, 7.495], [7.515, 3.189, 6.792], [1.269, 4.737, 9.149], [7.374, 5.446, 7.919], [5.928, 7.5, 8.798], [6.409, 10.614, 0.938], [4.22, 1.599, 8.022], [3.001, 7.386, 9.189], [7.243, 5.765, 10.388], [10.532, 8.954, 8.83], [2.939, 5.353, 7.174], [8.368, 0.986, 5.57], [0.008, 8.35, 3.429], [2.321, 6.407, 0.229], [5.219, 4.305, 6.726], [1.778, 8.848, 10.932], [2.755, 11.133, 10.57], [10.52, 5.892, 2.406]], "Si": [[5.599, 1.714, 8.918], [6.466, 4.055, 7.653], [7.238, 3.666, 2.048], [1.4, 5.154, 7.592], [5.473, 2.07, 3.62], [3.433, 6.858, 3.784], [8.784, 0.354, 4.074], [1.279, 3.511, 0.885], [7.117, 1.665, 6.274], [5.967, 4.712, 10.521], [3.356, 0.559, 7.162], [7.317, 6.754, 9.117], [3.386, 0.0, 2.512], [1.714, 7.382, 10.271], [10.758, 6.886, 6.245], [1.604, 0.854, 0.218], [5.079, 4.991, 3.364], [11.076, 5.129, 10.043], [4.552, 7.434, 9.745], [6.584, 0.321, 2.328], [10.008, 9.582, 7.416], [3.144, 9.675, 0.033], [7.823, 10.951, 8.607], [0.598, 0.386, 5.965], [2.958, 9.746, 5.196], [0.381, 6.734, 3.316], [10.675, 4.677, 5.351], [3.82, 4.66, 6.016], [2.849, 5.819, 1.612], [9.1, 5.543, 7.967], [10.327, 4.246, 2.151], [10.9, 9.239, 4.717], [5.837, 10.33, 10.629], [1.538, 2.685, 5.941]]}}, "notes_on_the_results": {"known_limit": "Over the 6 cells of amorphous Si₉₃B₇ oxynitride with 33% N, 3 of the 16 B atoms have only two neighbours. The learned potential's fast quench often leaves such atoms, so boron's coordination here, and the properties that depend on it, needn't be a real glass's."}, "run_times": ["melt and quench on the learned potential PET-MAD-S 1.6 (with VASP's single points, to correct its pressure), 6 runs (97 to 102 atoms): 6,580 to 8,179 s each on 4 vCPUs (AMD EPYC).", "r²SCAN+rVV10 relaxation in VASP, 6 runs (97 to 102 atoms): 197 to 536 s each on 16 vCPUs (AMD EPYC, Intel Xeon).", "r²SCAN response to a field in VASP, 4 runs (97 to 102 atoms): 705 to 1,636 s each on 16 vCPUs (AMD EPYC, Intel Xeon).", "r²SCAN response to a field in VASP (again, by damped steps, as the Born charges had missed their sum rule), 2 runs (102 atoms): 947 to 2,357 s each on 16 vCPUs (AMD EPYC, Intel Xeon).", "r²SCAN+rVV10 force constants in VASP, 4 runs (97 to 102 atoms): 547 to 633 s each on 16 vCPUs (AMD EPYC, Intel Xeon).", "r²SCAN+rVV10 elastic constants in VASP, 6 runs (97 to 102 atoms): 547 to 1,328 s each on 16 vCPUs (AMD EPYC, Intel Xeon).", "HSE06 levels in VASP, 4 runs (97 to 102 atoms): 136 to 168 s each on 16 vCPUs (AMD EPYC, Intel Xeon).", "r²SCAN optical spectrum in VASP, 4 runs (97 to 102 atoms): 369 to 815 s each on 16 vCPUs (AMD EPYC, Intel Xeon)."]}